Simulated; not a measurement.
{"formula": "Zr2AlSi", "space_group": "Pmmn", "property": "orbital make-up of the electronic states", "method": {"name": "r²SCAN, with Löwdin's projections of the states", "program": "our DFT code", "known_error": "In our tests on 61 crystals, our DFT code and VASP agreed within 0.05 eV on a centre and 1 point on a share nine times in ten, but another choice of orbitals often changes a share by 10 to 60% of itself, and typically moves a centre by 0.1 eV, or by 0.3 for an early metal's d and 0.7 for a metal's p."}, "notes": ["Our DFT code projects the states on free atoms' orbitals, made orthogonal by Löwdin's method, and our own script averages over energy, so counts and shares are approximate.", "A shell's centre is the mean energy of the middle 80% of its filled states, over all its element's atoms, and its marks are the means around their 10% and 90% points. Its count includes its share of the bonds, so a formally empty shell has one too.", "Energies are from the Fermi level, and states are counted down to −17 eV. A shell may have gaps between its marks, so its centre is a mean and needn't be a level. Weight in a distant band can pull a mark far out, and the centre too.", "Densities of states are of both spins, and are converged to about 5%, except beside narrow peaks and in dips. Those at the Fermi level are averaged over about 0.1 eV, so beside a steep edge they take in its tail.", "The rest of the states lies in shells that aren't named, such as most elements' outer s, or in no orbital, as between the atoms. Most metals' empty p shells aren't projected on, so their neighbours' counts and shares take in part of that weight."], "structure": {"origin_choice": 2, "cell": {"a": 3.838, "b": 3.846, "c": 10.181}, "sites": [["Zr", "2a", 0.25, 0.25, 0.1083], ["Zr", "2b", 0.25, 0.75, 0.3977], ["Al", "2a", 0.25, 0.25, 0.8274], ["Si", "2b", 0.25, 0.75, 0.671]], "relaxed_in": "r²SCAN", "starting_structure": "a calculated one from the Alexandria database"}, "values": {"filled_shells": {"Zr 4d": {"electrons_per_atom": 3.2, "centre_eV": -1.72, "lower_mark_eV": -5.0, "upper_mark_eV": -0.3}, "Al 3p": {"electrons_per_atom": 2.3, "centre_eV": -2.63, "lower_mark_eV": -7.4, "upper_mark_eV": -0.8}, "Si 3p": {"electrons_per_atom": 3.0, "centre_eV": -3.1, "lower_mark_eV": -5.6, "upper_mark_eV": -1.5}}, "states_at_the_fermi_level_per_eV_per_atom": 0.48, "mean_states_per_eV_per_atom_in_ranges_from_the_fermi_level": {"−1.5 to 0 eV": 0.71, "−0.3 to 0 eV": 0.52, "0 to 0.3 eV": 0.45, "0 to 1.5 eV": 0.41}, "shares_at_the_fermi_level_percent": {"Zr 4d": 85, "Al 3p": 6, "Si 3p": 3, "the rest": 6}, "states_at_the_fermi_level_per_eV_per_atom_of_its_element": {"Zr 4d": 0.81, "Al 3p": 0.11, "Si 3p": 0.058}}, "ground_state": {"method": "r²SCAN", "program": "our DFT code", "energy_above_hull_meV_per_atom": 27, "magnetic_order": "none"}, "notes_on_the_results": {"notes": ["Within 1.5 eV of the Fermi level the density of states, per eV and atom and averaged over about 0.1 eV, is highest (0.96) at −1.10 eV. It stays above half of that from −2.98 to −0.03 eV, which reaches beyond those 1.5 eV. Within 1.5 eV of the Fermi level it is lowest (0.23) at +0.55 eV."]}, "run_times": {"this_property": ["Our DFT code, r²SCAN single point with density of states (8 atoms, 324 k-points, 2,023-point k-mesh for the density of states): 16 s on 16 vCPUs (Intel Xeon)."]}}